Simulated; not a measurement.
{"formula": "PdCu2Au", "space_group": "P4/mmm", "property": "electric field gradients and quadrupole couplings", "method": {"name": "r²SCAN", "program": "our DFT code", "known_error": "These runs use's own PAW data, which differ from the ground state's."}, "notes": ["The gradients are for atoms at rest. Vzz is the tensor's principal value of largest size. A coupling is the size of eQVzz/h, for the isotope's tabulated quadrupole moment Q (Stone, IAEA, INDC(NDS)-0833, 2021).", "Spin–orbit coupling is left out, which can move the gradients at and beside Au. In our tests it moved some heavy elements' by next to nothing, and Bi's in Bi₂Se₃ by over half."], "caution": "Some of these results are doubtful; see the notes after them.", "structure": {"cell": {"a": 3.975, "c": 3.505}, "sites": [["Pd", "1a", 0, 0, 0], ["Cu", "2e", 0, 0.5, 0.5], ["Au", "1c", 0.5, 0.5, 0]], "relaxed_in": "r²SCAN", "starting_structure": "a calculated one from the Open Quantum Materials Database"}, "values": {"sites": {"Pd": {"Vzz_1e21_V_per_m2": 2.31, "asymmetry": 0.0, "isotope": "105Pd", "quadrupole_coupling_size_MHz": 36.9, "highest_NQR_line_MHz": 11.1}, "Cu": {"Vzz_1e21_V_per_m2": 1.16, "asymmetry": 0.86, "isotope": "63Cu", "quadrupole_coupling_size_MHz": 6.19, "highest_NQR_line_MHz": 3.46}, "Au": {"Vzz_1e21_V_per_m2": 12.8, "asymmetry": 0.0, "Vzz_axis": "along c", "isotope": "197Au", "quadrupole_coupling_size_MHz": 169, "highest_NQR_line_MHz": 84.5}}}, "ground_state": {"method": "r²SCAN", "program": "our DFT code", "energy_above_hull_meV_per_atom": 0, "magnetic_order": "none"}, "notes_on_the_results": {"notes": ["By Löwdin's projections in our DFT code, Au's d orbitals hold 9.74 electrons, and dxy + dx²−y² − (dxz + dyz)/2 − dz² is 0.00, with z along the axis of Vzz. These counts move charge from anions to cations, so they compare only between sites with like neighbours, and to about 0.03 electron. A positive imbalance makes Vzz more positive, but uneven p orbitals, which aren't counted, often outweigh it.", "The gradient at Pd is what is left of large parts that cancel. In our repeats of gradients over 0.3 × 10²¹ V/m² that passed our other checks, our DFT code's and VASP's sizes differed by over a quarter at 3 of 36 sites of Pd.", "The gradient at Au is less sure than the known error says. Those of linear gold(I) were 11 to 38% too small, and those of square-planar gold(III) up to 1.9 mm/s off, most of all where the measured one is near zero.", "At Pd and Cu, a coarser mesh of k-points may change the gradient by up to a quarter, or by 0.04 × 10²¹ V/m² where it is small.", "Where the asymmetry is near 1, Vzz's sign and axis say little."]}, "run_times": {"this_property": ["Our DFT code, r²SCAN single point with electric field gradients (4 atoms, 17,248 k-points): 42 s on 4 vCPUs (Intel Xeon).", "Our DFT code, r²SCAN single point with electric field gradients on a coarser k-mesh as a check (4 atoms, 7,168 k-points): 60 s on 4 vCPUs (Intel Xeon).", "Our DFT code, r²SCAN single point (4 atoms, 3,744 k-points): 26 s on 4 vCPUs (AMD EPYC).", "Together these used 8.5 vCPU-minutes."]}}